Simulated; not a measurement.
{"reaction": "SiMe3(NEtMe) → SiMe3 + NEtMe", "what": "Loss of NEtMe from (ethylmethylamino)trimethylsilane as a radical, in the gas", "ligands": {"Me": "methyl", "NEtMe": "ethylmethylamido"}, "about": "Each species is calculated as one uncharged molecule in vacuum, in its lowest form found, whatever its form in a real solid, liquid or vapour. Molecules are chosen to fill series, and some have never been made.", "series": ["Loss of NEtMe from MMe3(NEtMe) as a radical, in the gas", "Loss of X from SiMe3X as a radical, in the gas", "Loss of NEtMe from Si(NEtMe)Z3 as a radical, in the gas"], "method": {"program": "The DFT code, in Gaussian basis sets, with all electrons and scalar relativity (X2C).", "structures": "Shapes, conformers and spins were searched with the learned potential OrbMol-v2. The lowest few of each spin were then relaxed in PBE0-D3(BJ), which also gave the harmonic vibrations. That used x2c-TZVPPall on C and H, and the energies' basis on other atoms.", "energies": "Single points on those structures, each with a search for lower electronic states, in x2c-TZVPPall (quadruple zeta from K on) with added diffuse functions, and with no counterpoise correction. Open shells are unrestricted, and so is a singlet where that lowers it. Each species has the spin that is lowest in ωB97M-V, which is the main method. ωB97M(2) is a double hybrid.", "CCSD(T)": "On restricted Hartree–Fock orbitals, in x2c-TZVPPall, plus MP2's change on going to x2c-QZVPPall with added diffuse functions. Hf to Hg instead have cc-pwCVTZ-PP and cc-pwCVQZ-PP, with core potentials. The valence is correlated, with any shells just under it, and the rest is frozen. It isn't extrapolated to a complete basis.", "thermal_terms": "An ideal gas at 1 bar, of rigid rotors with PBE0-D3(BJ)'s unscaled harmonic vibrations. The entropy of modes under about 100 cm⁻¹ is damped by Grimme's formula. Only one conformer counts, so entropies and free energies of floppy molecules are rough. All the methods share these terms, and the spin–orbit shift.", "charges_and_bond_orders": "Intrinsic charges and spin populations come from the DFT code's own form of intrinsic atomic orbitals, and bond orders are Wiberg–Mayer indices in similar orbitals.", "spin_orbit_coupling": "Only degenerate radicals' first-order lowering is counted, from their PBE0 orbitals, or for a free atom from the DFT code's built-in PBE atom."}, "check_against_measurements": "This reaction counts as unchecked, as the check had too few cases like it. On 36 measured main-group bond enthalpies (nearly all to H, halogens or alkyls, and none of them to Ga or In), ωB97M-V is off by a mean of 10 kJ/mol (3.1%), and passes the marks that were set beforehand.", "check_of_the_search": "Of 139 random reactions that were searched again, with 2.5 times the effort and other random starts, 0 of 263 species and 2 of 32 saddles came out over 4 kJ/mol lower. The largest fall in a barrier was 41 kJ/mol (13%). The reaction enthalpies moved by a mean of 0.1 kJ/mol (0.04%). That leaves out 1 whose repeat hadn't ended.", "products_less_reactants": {"enthalpy_at_298_K_kJ_per_mol": {"ωB97M-V": 400.8, "PBE0-D3(BJ)": 371.4, "r²SCAN-D4": 357.3, "ωB97M(2)": 401.2, "CCSD(T)": 397.7}, "agreement": "The 5 values agree on its sign. They span 44 kJ/mol, or 11% of ωB97M-V's.", "its_parts_kJ_per_mol": {"ωB97M-V electronic energy": 415.1, "spin–orbit shift": 0.0, "PBE0-D3(BJ) zero-point energy": -16.9, "heating to 298 K": 2.6}, "PBE0-D3(BJ)_entropy_at_298_K_J_per_mol_K": 190, "ωB97M-V_Gibbs_energy_at_1_bar_kJ_per_mol": {"298 K": 344, "500 K": 305, "700 K": 267}, "D3(BJ)_dispersion's_part_of_PBE0's_value_kJ_per_mol": 19.4}, "the_broken_bond_in_PBE0-D3(BJ)": {"ligand": "NEtMe", "distances_Å": {"Si–N": 1.733}, "bond_order": 0.85, "relaxed_force_constant_N_per_m": 386, "ligand's_intrinsic_charge_e": -0.36, "ligand's_Bader_charge_e": -0.79, "electronic_energy_to_part_the_unrelaxed_fragments_kJ_per_mol": 396, "their_relaxation_afterwards_kJ_per_mol": {"the rest": -1, "the ligand": -10}}, "ceilings_on_the_rate": {"method": "A rough ceiling, as no path was searched: the equilibrium constant, times the rate at which the two products would rejoin if every collision of hard spheres 5 Å across did so, and at most kT/h. A barrier to rejoining, a change of spin or the need to line up makes the real rate lower, perhaps by powers of ten. It's the forward rate alone, in the high-pressure limit, so a small molecule at a reactor's pressure can be far slower, and a surface far faster. The rates aren't checked against measurements, and an error of 10 kJ/mol changes one 8-fold at 300 °C. The methods share their entropies, whose error can be tenfold too, and isn't in the spread.", "200 °C": {"log10_of_the_rate_per_s": {"ωB97M-V": -24.4, "PBE0-D3(BJ)": -21.2, "r²SCAN-D4": -19.6, "ωB97M(2)": -24.5, "CCSD(T)": -24.1}, "spread_across_methods_in_powers_of_ten": 4.8, "in_ωB97M-V": {"set_by": "the products' parting", "ΔH_kJ_per_mol": 400, "log10_of_the_prefactor_of_exp(−ΔH/RT)_per_s": 19.7}}, "300 °C": {"log10_of_the_rate_per_s": {"ωB97M-V": -16.7, "PBE0-D3(BJ)": -14.0, "r²SCAN-D4": -12.8, "ωB97M(2)": -16.8, "CCSD(T)": -16.4}, "spread_across_methods_in_powers_of_ten": 4.0, "in_ωB97M-V": {"set_by": "the products' parting", "ΔH_kJ_per_mol": 399, "log10_of_the_prefactor_of_exp(−ΔH/RT)_per_s": 19.6}}, "400 °C": {"log10_of_the_rate_per_s": {"ωB97M-V": -11.3, "PBE0-D3(BJ)": -9.1, "r²SCAN-D4": -8.0, "ωB97M(2)": -11.4, "CCSD(T)": -11.1}, "spread_across_methods_in_powers_of_ten": 3.4, "in_ωB97M-V": {"set_by": "the products' parting", "ΔH_kJ_per_mol": 398, "log10_of_the_prefactor_of_exp(−ΔH/RT)_per_s": 19.5}}}, "species": [{"species": "SiMe3(NEtMe)", "name": "(ethylmethylamino)trimethylsilane", "formula": "C6H17NSi", "spin": "singlet", "starts_relaxed": {"by the learned potential": 32, "by DFT, until clearly higher": 3}, "in_PBE0-D3(BJ)": {"bonds_to_the_centre": [{"ligand": "Me", "count": 3, "distances_Å": {"Si–C": 1.878}, "bond_order": 0.84, "relaxed_force_constant_N_per_m": 275, "ligand's_intrinsic_charge_e": -0.32}, {"ligand": "NEtMe", "count": 1, "distances_Å": {"Si–N": 1.733}, "bond_order": 0.85, "relaxed_force_constant_N_per_m": 386, "ligand's_intrinsic_charge_e": -0.36}], "angles_degrees": {"C–Si–C": [108, 109, 110], "C–Si–N": [108, 109, 112]}, "centre's_charge_e": {"intrinsic": 1.28, "Bader": 2.93}, "dipole_moment_D": 0.25, "highest_filled_level_eV": -5.97, "orbital_gap_eV": 5.73, "zero_point_energy_kJ_per_mol": 582.0, "entropy_at_298_K_J_per_mol_K": 461, "strongest_harmonic_infrared_bands_[cm⁻¹,km/mol]": [[853, 162], [865, 110], [1042, 101], [1275, 104], [3127, 78]], "atoms_Å": "Si 0.000 0.000 0.000; C -1.017 -0.250 1.560; H -0.381 -0.484 2.417; H -1.593 0.646 1.803; H -1.723 -1.075 1.439; C 1.129 1.473 0.234; H 0.575 2.383 0.475; H 1.813 1.277 1.064; H 1.732 1.664 -0.656; C 1.020 -1.547 -0.276; H 1.673 -1.726 0.581; H 1.644 -1.447 -1.166; H 0.397 -2.436 -0.399; C -2.521 2.258 -1.204; C -1.314 1.611 -1.870; N -0.988 0.284 -1.394; C -1.902 -0.740 -1.838; H -3.420 1.651 -1.325; H -2.349 2.391 -0.133; H -2.724 3.240 -1.638; H -1.487 1.556 -2.954; H -0.443 2.256 -1.737; H -1.983 -0.738 -2.932; H -2.918 -0.633 -1.433; H -1.541 -1.728 -1.543"}}, {"species": "SiMe3", "name": "trimethylsilicon", "formula": "C3H9Si", "spin": "doublet", "⟨S²⟩_in_ωB97M-V": 0.751, "starts_relaxed": {"by the learned potential": 16, "by DFT, until clearly higher": 1}, "in_PBE0-D3(BJ)": {"bonds_to_the_centre": [{"ligand": "Me", "count": 3, "distances_Å": {"Si–C": 1.879}, "bond_order": 0.93, "relaxed_force_constant_N_per_m": 273, "ligand's_intrinsic_charge_e": -0.28}], "angles_degrees": {"C–Si–C": [110]}, "centre's_charge_e": {"intrinsic": 0.85, "Bader": 2.1}, "centre's_intrinsic_spin_population": 0.89, "dipole_moment_D": 0.73, "highest_filled_level_eV": -5.2, "orbital_gap_eV": 3.71, "zero_point_energy_kJ_per_mol": 287.4, "entropy_at_298_K_J_per_mol_K": 337, "strongest_harmonic_infrared_bands_[cm⁻¹,km/mol]": [[725, 30], [860, 192], [1261, 46], [3029, 30], [3112, 22]], "atoms_Å": "Si 0.000 0.000 0.000; C 0.054 0.152 1.872; H -0.564 -0.611 2.349; H 1.072 0.048 2.250; H -0.323 1.133 2.182; C 1.090 1.308 -0.794; H 0.731 2.309 -0.529; H 1.080 1.225 -1.882; H 2.124 1.222 -0.457; C -1.767 0.159 -0.618; H -2.412 -0.603 -0.177; H -2.173 1.140 -0.350; H -1.819 0.059 -1.704"}}, {"species": "NEtMe", "name": "ethylmethylaminyl radical", "formula": "C3H8N", "smiles": "CC[N]C", "spin": "doublet", "⟨S²⟩_in_ωB97M-V": 0.754}], "run_times": ["search over shapes, conformers and spins, with the learned potential OrbMol-v2, 3 runs (12 to 25 atoms): 18 to 93 s each on 4 vCPUs (AMD EPYC, Intel Xeon).", "PBE0-D3(BJ) relaxations and vibrations, in the DFT code (25 atoms): 176 s on 8 vCPUs (AMD EPYC).", "single points in four functionals, with PBE0's charges and bond orders, in the DFT code (25 atoms): 146 s on 8 vCPUs (AMD EPYC).", "PBE0-D3(BJ) relaxations and vibrations, in the DFT code, 2 runs (12 to 13 atoms): 30 to 32 s each on 4 vCPUs (AMD EPYC).", "single points in four functionals, with PBE0's charges and bond orders, in the DFT code, 2 runs (12 to 13 atoms): 47 s each on 4 vCPUs (AMD EPYC).", "CCSD(T) in a triple-zeta basis, and MP2 in a quadruple-zeta one, in the DFT code (25 atoms): 381 s on 32 vCPUs (AMD EPYC).", "CCSD(T) in a triple-zeta basis, and MP2 in a quadruple-zeta one, in the DFT code (13 atoms): 43 s on 16 vCPUs (AMD EPYC).", "CCSD(T) in a triple-zeta basis, and MP2 in a quadruple-zeta one, in the DFT code (12 atoms): 94 s on 8 vCPUs (AMD EPYC).", "PBE0-D3(BJ) single points of the two unrelaxed fragments, in the DFT code (13 atoms): 8 s on 8 vCPUs (AMD EPYC)."]}